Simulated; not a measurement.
{"formula": "AgRh2F12", "space_group": "P-1", "property": "dielectric response", "method": {"name": "PBEsol+U (U = 5 eV on Ag and 3.5 eV on Rh) perturbation theory, at 0 K, in its magnetic order", "program": "dft", "known_error": "In our tests of PBEsol on magnetic insulators, nearly all with a U, the electronic permittivity was typically 17% above the measured one (17 crystals, whose mean errors ran from 5 to 40%), and the static one typically 15% off, mostly too high, and at worst by about 43% (19, many measured at room temperature), but no tested crystal was made of layers or chains or had a moment on a 4d or 5d metal."}, "notes": ["HSE06, or a U, can also open a gap in a crystal that is really a metal, and an insulator's response then doesn't apply to it.", "The indices and the reflectance, at normal incidence, hold well below the gap and above the vibrations, and the polarisability is by Clausius and Mossotti's relation. A single permittivity is a mean over directions, and the single index and the reflectance follow from the mean electronic permittivity. The principal indices are listed lowest first, and the birefringence is their spread.", "Tensors have x along a and y in the plane of a and b, and a Born tensor is that of the atom at its site's listed position, with a row for each direction of the field. An element's sites are numbered in the structure's order.", "The listed frequencies are harmonic, at Γ and transverse, with each degenerate set given once. Stability away from Γ wasn't calculated.", "The remaining notes are on the crystal's structure and ground state.", "Without a U, r²SCAN+rVV10 can turn an insulating oxide or halide with moments into a metal.", "r²SCAN+rVV10 can give a metal moments that are too large, or that the real one lacks, and can choose the wrong order."], "caution": "Some of these results are doubtful; see the notes after them.", "structure": {"cell": {"a": 4.954, "b": 5.535, "c": 8.475, "alpha": 75.91, "beta": 90.57, "gamma": 61.66}, "sites": [["Ag", "1a", 0, 0, 0], ["Rh", "2i", 0.25, 0.5137, 0.7363], ["F", "2i", 0.1741, 0.2596, 0.2906], ["F", "2i", 0.2126, 0.2773, 0.6296], ["F", "2i", 0.2419, 0.2822, 0.9366], ["F", "2i", 0.2824, 0.7433, 0.5533], ["F", "2i", 0.3083, 0.7359, 0.8617], ["F", "2i", 0.3075, 0.734, 0.2278]], "relaxed_in": "r²SCAN+rVV10", "starting_structure": "a guess, made by putting other elements into another crystal's structure, and relaxing or resizing it with learned potentials"}, "values": {"static_permittivity": 5.95, "electronic_permittivity": 4.44, "ionic_permittivity": 1.51, "refractive_index": 2.11, "principal_refractive_indices": [1.754, 2.051, 2.454], "birefringence": 0.7, "reflectance_below_the_gap": 0.127, "electronic_polarisability_Å3_per_formula_unit": 29.3, "static_permittivity_tensor": [[5.41, -0.49, 0.18], [-0.49, 7.74, 0.42], [0.18, 0.42, 4.69]], "electronic_permittivity_tensor": [[3.79, -0.72, 0.41], [-0.72, 5.71, 0.55], [0.41, 0.55, 3.81]], "born_charges_e": [{"site": "Ag", "mean": 2.33, "tensor": [[1.92, -0.51, 0.28], [-0.45, 3.42, 0.1], [0.01, 0, 1.66]]}, {"site": "Rh", "mean": 3.32, "tensor": [[3.58, -0.18, -0.63], [0.86, 3.03, 0.14], [0.36, -0.37, 3.35]]}, {"site": "F1", "mean": -0.64, "tensor": [[-1.05, 0.57, 0.01], [0.37, -0.53, -0.02], [-0.23, 0.28, -0.33]]}, {"site": "F2", "mean": -0.64, "tensor": [[-0.41, -0.32, -0.21], [-0.66, -0.75, -0.32], [-0.4, -0.48, -0.75]]}, {"site": "F3", "mean": -0.85, "tensor": [[-0.83, -0.28, 0.54], [-0.64, -0.82, 0.7], [0.36, 0.3, -0.91]]}, {"site": "F4", "mean": -0.62, "tensor": [[-0.62, -0.24, 0.47], [0.03, -0.21, 0.09], [0.39, 0.33, -1.03]]}, {"site": "F5", "mean": -0.82, "tensor": [[-0.41, -0.14, 0.01], [-0.44, -1.37, -0.99], [-0.17, -0.48, -0.69]]}, {"site": "F6", "mean": -0.91, "tensor": [[-1.21, 0.85, -0.32], [0.71, -1.05, 0.34], [-0.32, 0.43, -0.47]]}], "infrared_active_frequencies_cm-1": [38, 57, 77, 101, 149, 178, 190, 213, 223, 231, 252, 270, 277, 346, 354, 493, 508, 587, 654, 658, 682], "permittivity_that_each_adds": [0.16, 0.03, 0.05, 0.31, 0.2, 0.07, 0.01, 0.02, 0.02, 0.01, 0.02, 0.02, 0.05, 0.01, 0.01, 0.08, 0.16, 0.04, 0.06, 0.08, 0.08], "other_optical_frequencies_cm-1": [31, 54, 63, 79, 91, 137, 190, 212, 223, 246, 252, 252, 273, 309, 320, 467, 479, 593, 652, 666, 702], "highest_polar_longitudinal_frequency_cm-1": 712}, "ground_state": {"method": "r²SCAN+rVV10", "program": "dft", "energy_above_hull_meV_per_atom": 0, "magnetic_order": "ferromagnetic", "kind_of_order_is_decided_in_this_method": false}, "notes_on_the_results": {"notes": ["In r²SCAN+rVV10 the gap is under 0.3 eV, so the crystal was relaxed again in PBEsol+U, with a U of 5 eV on Ag and 3.5 eV on Rh. These results are for that crystal, and the structure that is given is the one from which it began. The new cell is 17.1% larger, and its gap on the k-mesh is 0.53 eV.", "The k-mesh may be coarse for the vibrations. It wasn't refined further, since a small error in their forces would change the static permittivity by under 4%.", "Light that passes straight through the layers has indices of 1.861 and 2.432, which differ by 0.570. The least direct gap is only 0.53 eV in PBEsol+U, whose gaps are usually too narrow, so the electronic permittivity and the figures that grow with it may be too large. In our tests r²SCAN's ε∞ was 7% above measurement in GaAs, but 29% in Cu₂O, whose band edge has d states.", "For a field straight across the layers the static permittivity is 4.69. Of the 1.51 that the ions add to the mean permittivity, 0.31 comes from the vibration at 101 cm⁻¹ (kinetic energy 61% Ag and 32% F), 0.20 from that at 149 cm⁻¹ (50% Ag and 44% F) and 0.16 from that at 508 cm⁻¹ (92% F). The lowest vibration that adds 0.1 or more is at 38 cm⁻¹ (73% F and 24% Ag), and adds 0.16. The polar vibrations' mean frequency, weighted by what each adds and taken over inverse squares, is 94 cm⁻¹.", "The lowest optical vibration's kinetic energy is 60% F and 40% Rh, and the highest one's 76% F and 24% Rh.", "In PBEsol+U the crystal relaxed again to a c axis 7% longer than the given structure's. So the given structure's own values may differ.", "The crystal has no gap in r²SCAN+rVV10, and a separate run found one of 1.69 eV in HSE06.", "With so narrow a gap the electronic permittivity can be far off.", "The structure's symmetry forbids piezoelectricity.", "The remaining notes are on the crystal's structure and ground state.", "The magnetic order is undecided, since the lowest states are too close to rank with confidence.", "The ground state leaves out spin–orbit coupling, which is strong on Rh, and can change or remove the moments, and with them the order and any gap."]}, "run_times": {"this_property": ["PBEsol+U single point, 8 runs (15 atoms, spin-polarised): from 11 s (24 k-points, light settings) to 37 s (48 k-points) on 4 vCPUs (Intel Xeon), summing to 3.1 min.", "PBEsol+U single point (15 atoms, 192 k-points, spin-polarised): 24 s on 16 vCPUs (Intel Xeon).", "PBEsol+U search for the lowest filling of the orbitals, 2 runs (15 atoms, 18 k-points, spin-polarised, light settings): 16 s to 1.9 min each on 4 vCPUs (Intel Xeon).", "PBEsol+U relaxation, 3 runs (15 atoms, spin-polarised): from 18 s (168 k-points, 2 steps) to 64 s (108 k-points, 14 steps) on 16 vCPUs (Intel Xeon), summing to 1.9 min.", "PBEsol+U single point with band energies, 3 runs (15 atoms, 168 k-points, spin-polarised): from 22 s (bands at 15 k-points) to 57 s (bands at 307 k-points) on 16 vCPUs (Intel Xeon), summing to 1.8 min.", "PBEsol+U DFPT Γ-point phonons, permittivity and Born charges with their ground state (15 atoms, 168 k-points, further k-points of its own for the field's response, spin-polarised): 6.9 min on 16 vCPUs (Intel Xeon).", "Together these used 3.3 vCPU-hours."]}}